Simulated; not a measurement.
{"material": "amorphous Ti₀.₆Si₀.₄O₁.₇₁N₀.₁₉ on 4H-SiC", "family": "amorphous insulators on GaN and silicon carbide", "design": {"channel": "4H-SiC", "host": "Ti", "guest": "Si", "share": 0.4, "nitrogen": 0.1}, "what": "one periodic stack of amorphous Ti₀.₆Si₀.₄O₁.₇₁N₀.₁₉ and 4H-SiC(0001), with two interfaces", "formula": "Ti21C120H24N8O70Si134", "method": "Quenched from the melt with the learned potential PET-MAD, and partly relaxed in r²SCAN with the channel's inner planes held. The barriers use this stack's line-up, HSE06 edges for the channel, and dielectric-dependent PBE0 edges for the vibrating glass. The channel is two mirrored halves, whose backs are capped with hydrogen and face each other across a gap.", "check_against_measurements": {"summary": "Barriers for holes were compared with 18 photoemission values from three groups, mostly of simple oxides on GaN. A change of insulator within one group's values was 0.63 eV off, against 1.03 eV for predicting no change, but among the metal oxides alone it was hardly better than predicting no change. Barriers for electrons failed the same check (1.6 eV off, no better than no change), and oxynitrides, the interface's own dipole and the other properties are unchecked.", "properties": {"barrier for holes": {"bar": "missed, with an error in a change of 0.63 eV, where 0.5 was allowed and predicting no change gives 1.03", "least_change_taken_as_resolved": "0.65 eV"}}, "failed": {"barrier for electrons": "an error in a change of 1.63 eV, against a bar of 0.50 and 1.60 for predicting no change"}}, "known_limit": "Against 12 measured cases on GaN and SiC, ten of this method's conduction edges were within about 0.8 eV, as often high as low. MgO's was about 3 eV too low, and that of an oxide of Al and Ti 1.5 eV too high. So a change in the barrier for electrons between insulators was no better than predicting none.", "caveats": ["By our own rule, a cell is partly crystallised if its cations' strongest Bragg peak is over half a perfect crystal's. Glassy ones have 0.15 to 0.4 of it, and some lie between.", "The hybrid's gaps of these glasses can miss those of real films by about 2 eV either way. Silica's is 9.9 eV against a measured 8.9 (Afanas'ev and Stesmans, 2000), and MgO's barriers on GaN are 2.3 eV for holes and 0.1 for electrons, against a measured 1.2 and 2.8 (Supardan and colleagues, 2019)."], "quench_ps": 13.8, "partly_crystallised": false, "strongest_bragg_peak_of_the_cations": 0.226, "barriers_ev": {"electrons": 0.014, "holes": 2.094}, "r2scan_gap_at_one_k_point_ev": 1.468, "largest_force_left_ev_angstrom": 0.17, "structure_from_learned_potential": {"lattice_angstrom": [[9.228, 5.328, 0.0], [-9.228, 5.328, 0.0], [0.0, 0.0, 44.666]], "sites_fractional": [["Si", 0.9988, 0.4999, 0.6131], ["Si", 0.1657, 0.8347, 0.615], ["Si", 0.9983, 0.0064, 0.6141], ["Si", 0.1713, 0.34, 0.6126], ["Si", 0.3358, 0.6712, 0.611], ["Si", 0.3326, 0.1781, 0.6167], ["Si", 0.5051, 0.5068, 0.6136], ["Si", 0.6652, 0.8385, 0.6131], ["Si", 0.4978, 0.0036, 0.613], ["Si", 0.6686, 0.3396, 0.6143], ["Si", 0.8331, 0.671, 0.6128], ["Si", 0.8286, 0.1658, 0.6133], ["C", 0.165, 0.6682, 0.5992], ["C", 0.3303, 0.0064, 0.6019], ["C", 0.167, 0.1707, 0.5998], ["C", 0.338, 0.505, 0.5986], ["C", 0.4996, 0.8384, 0.5982], ["C", 0.5012, 0.3369, 0.6001], ["C", 0.6676, 0.6721, 0.5992], ["C", 0.8324, 0.0028, 0.5989], ["C", 0.6653, 0.1718, 0.5996], ["C", 0.8347, 0.5033, 0.5993], ["C", 0.0009, 0.8382, 0.6009], ["C", 0.9994, 0.3336, 0.6002], ["Si", 0.1659, 0.6669, 0.557], ["Si", 0.3324, 0.0017, 0.5582], ["Si", 0.167, 0.1671, 0.5575], ["Si", 0.3346, 0.5007, 0.5567], ["Si", 0.5001, 0.8343, 0.5566], ["Si", 0.4999, 0.3332, 0.5576], ["Si", 0.6664, 0.6674, 0.5571], ["Si", 0.8332, 0.0005, 0.557], ["Si", 0.6662, 0.1678, 0.5573], ["Si", 0.8334, 0.5003, 0.5571], ["Si", 0.0003, 0.8342, 0.5577], ["Si", 0.9998, 0.3331, 0.5573], ["C", 0.1667, 0.5, 0.5432], ["C", 0.3333, 0.8333, 0.5432], ["C", 0.1667, 1.0, 0.5432], ["C", 0.3333, 0.3333, 0.5432], ["C", 0.5, 0.6667, 0.5432], ["C", 0.5, 0.1667, 0.5432], ["C", 0.6667, 0.5, 0.5432], ["C", 0.8333, 0.8333, 0.5432], ["C", 0.6667, 1.0, 0.5432], ["C", 0.8333, 0.3333, 0.5432], ["C", 0.0, 0.6667, 0.5432], ["C", 0.0, 0.1667, 0.5432], ["Si", 0.1667, 0.5, 0.5008], ["Si", 0.3333, 0.8333, 0.5008], ["Si", 0.1667, 1.0, 0.5008], ["Si", 0.3333, 0.3333, 0.5008], ["Si", 0.5, 0.6667, 0.5008], ["Si", 0.5, 0.1667, 0.5008], ["Si", 0.6667, 0.5, 0.5008], ["Si", 0.8333, 0.8333, 0.5008], ["Si", 0.6667, 1.0, 0.5008], ["Si", 0.8333, 0.3333, 0.5008], ["Si", 0.0, 0.6667, 0.5008], ["Si", 0.0, 0.1667, 0.5008], ["C", 0.1667, 0.6667, 0.4867], ["C", 0.3333, 0.0, 0.4867], ["C", 0.1667, 0.1667, 0.4867], ["C", 0.3333, 0.5, 0.4867], ["C", 0.5, 0.8333, 0.4867], ["C", 0.5, 0.3333, 0.4867], ["C", 0.6667, 0.6667, 0.4867], ["C", 0.8333, 0.0, 0.4867], ["C", 0.6667, 0.1667, 0.4867], ["C", 0.8333, 0.5, 0.4867], ["C", 0.0, 0.8333, 0.4867], ["C", 0.0, 0.3333, 0.4867], ["Si", 0.1667, 0.6667, 0.4444], ["Si", 0.3333, 0.0, 0.4444], ["Si", 0.1667, 0.1667, 0.4444], ["Si", 0.3333, 0.5, 0.4444], ["Si", 0.5, 0.8333, 0.4444], ["Si", 0.5, 0.3333, 0.4444], ["Si", 0.6667, 0.6667, 0.4444], ["Si", 0.8333, 0.0, 0.4444], ["Si", 0.6667, 0.1667, 0.4444], ["Si", 0.8333, 0.5, 0.4444], ["Si", 0.0, 0.8333, 0.4444], ["Si", 0.0, 0.3333, 0.4444], ["C", 1.0, 0.5, 0.4305], ["C", 0.1667, 0.8333, 0.4305], ["C", 0.0, 0.0, 0.4305], ["C", 0.1667, 0.3333, 0.4305], ["C", 0.3333, 0.6667, 0.4305], ["C", 0.3333, 0.1667, 0.4305], ["C", 0.5, 0.5, 0.4305], ["C", 0.6667, 0.8333, 0.4305], ["C", 0.5, 1.0, 0.4305], ["C", 0.6667, 0.3333, 0.4305], ["C", 0.8333, 0.6667, 0.4305], ["C", 0.8333, 0.1667, 0.4305], ["Si", 1.0, 0.5, 0.3881], ["Si", 0.1667, 0.8333, 0.3881], ["Si", 0.0, 0.0, 0.3881], ["Si", 0.1667, 0.3333, 0.3881], ["Si", 0.3333, 0.6667, 0.3881], ["Si", 0.3333, 0.1667, 0.3881], ["Si", 0.5, 0.5, 0.3881], ["Si", 0.6667, 0.8333, 0.3881], ["Si", 0.5, 1.0, 0.3881], ["Si", 0.6667, 0.3333, 0.3881], ["Si", 0.8333, 0.6667, 0.3881], ["Si", 0.8333, 0.1667, 0.3881], ["C", 0.1667, 0.6667, 0.3739], ["C", 0.3333, 0.0, 0.3739], ["C", 0.1667, 0.1667, 0.3739], ["C", 0.3333, 0.5, 0.3739], ["C", 0.5, 0.8333, 0.3739], ["C", 0.5, 0.3333, 0.3739], ["C", 0.6667, 0.6667, 0.3739], ["C", 0.8333, 0.0, 0.3739], ["C", 0.6667, 0.1667, 0.3739], ["C", 0.8333, 0.5, 0.3739], ["C", 0.0, 0.8333, 0.3739], ["C", 0.0, 0.3333, 0.3739], ["H", 0.1667, 0.6667, 0.35], ["H", 0.3333, 0.0, 0.35], ["H", 0.1667, 0.1667, 0.35], ["H", 0.3333, 0.5, 0.35], ["H", 0.5, 0.8333, 0.35], ["H", 0.5, 0.3333, 0.35], ["H", 0.6667, 0.6667, 0.35], ["H", 0.8333, 0.0, 0.35], ["H", 0.6667, 0.1667, 0.35], ["H", 0.8333, 0.5, 0.35], ["H", 0.0, 0.8333, 0.35], ["H", 0.0, 0.3333, 0.35], ["Si", 0.9977, 0.5062, 0.9994], ["Si", 0.1666, 0.8286, 0.9981], ["Si", 0.0014, 0.0034, 0.002], ["Si", 0.1711, 0.3363, 0.9982], ["Si", 0.3246, 0.6643, 0.9992], ["Si", 0.3423, 0.1698, 0.998], ["Si", 0.497, 0.5064, 0.0008], ["Si", 0.6666, 0.8395, 0.9993], ["Si", 0.4986, 0.997, 0.0015], ["Si", 0.666, 0.3397, 0.0007], ["Si", 0.8322, 0.6726, 0.0011], ["Si", 0.8291, 0.1675, 0.9995], ["C", 0.1635, 0.6663, 0.015], ["C", 0.3311, 0.9993, 0.013], ["C", 0.1723, 0.1701, 0.0124], ["C", 0.3303, 0.5017, 0.0149], ["C", 0.4963, 0.8294, 0.0142], ["C", 0.4996, 0.3382, 0.0141], ["C", 0.6661, 0.6707, 0.0142], ["C", 0.8341, 0.0047, 0.0152], ["C", 0.6641, 0.1704, 0.0143], ["C", 0.832, 0.5041, 0.0139], ["C", 0.0019, 0.8344, 0.0141], ["C", 0.0006, 0.3364, 0.0115], ["Si", 0.1664, 0.6666, 0.0564], ["Si", 0.3323, 0.9996, 0.0558], ["Si", 0.1684, 0.1679, 0.0557], ["Si", 0.3325, 0.5005, 0.0564], ["Si", 0.4992, 0.8319, 0.0562], ["Si", 0.4995, 0.3338, 0.0563], ["Si", 0.6665, 0.6676, 0.0564], ["Si", 0.833, 0.0009, 0.0566], ["Si", 0.6662, 0.1673, 0.0564], ["Si", 0.8333, 0.5009, 0.0565], ["Si", 0.0006, 0.8331, 0.0564], ["Si", 0.0007, 0.3341, 0.0553], ["C", 0.1667, 0.5, 0.0703], ["C", 0.3333, 0.8333, 0.0703], ["C", 0.1667, 1.0, 0.0703], ["C", 0.3333, 0.3333, 0.0703], ["C", 0.5, 0.6667, 0.0703], ["C", 0.5, 0.1667, 0.0703], ["C", 0.6667, 0.5, 0.0703], ["C", 0.8333, 0.8333, 0.0703], ["C", 0.6667, 1.0, 0.0703], ["C", 0.8333, 0.3333, 0.0703], ["C", 0.0, 0.6667, 0.0703], ["C", 0.0, 0.1667, 0.0703], ["Si", 0.1667, 0.5, 0.1127], ["Si", 0.3333, 0.8333, 0.1127], ["Si", 0.1667, 1.0, 0.1127], ["Si", 0.3333, 0.3333, 0.1127], ["Si", 0.5, 0.6667, 0.1127], ["Si", 0.5, 0.1667, 0.1127], ["Si", 0.6667, 0.5, 0.1127], ["Si", 0.8333, 0.8333, 0.1127], ["Si", 0.6667, 1.0, 0.1127], ["Si", 0.8333, 0.3333, 0.1127], ["Si", 0.0, 0.6667, 0.1127], ["Si", 0.0, 0.1667, 0.1127], ["C", 0.1667, 0.6667, 0.1269], ["C", 0.3333, 0.0, 0.1269], ["C", 0.1667, 0.1667, 0.1269], ["C", 0.3333, 0.5, 0.1269], ["C", 0.5, 0.8333, 0.1269], ["C", 0.5, 0.3333, 0.1269], ["C", 0.6667, 0.6667, 0.1269], ["C", 0.8333, 0.0, 0.1269], ["C", 0.6667, 0.1667, 0.1269], ["C", 0.8333, 0.5, 0.1269], ["C", 0.0, 0.8333, 0.1269], ["C", 0.0, 0.3333, 0.1269], ["Si", 0.1667, 0.6667, 0.1691], ["Si", 0.3333, 0.0, 0.1691], ["Si", 0.1667, 0.1667, 0.1691], ["Si", 0.3333, 0.5, 0.1691], ["Si", 0.5, 0.8333, 0.1691], ["Si", 0.5, 0.3333, 0.1691], ["Si", 0.6667, 0.6667, 0.1691], ["Si", 0.8333, 0.0, 0.1691], ["Si", 0.6667, 0.1667, 0.1691], ["Si", 0.8333, 0.5, 0.1691], ["Si", 0.0, 0.8333, 0.1691], ["Si", 0.0, 0.3333, 0.1691], ["C", 1.0, 0.5, 0.1831], ["C", 0.1667, 0.8333, 0.1831], ["C", 0.0, 0.0, 0.1831], ["C", 0.1667, 0.3333, 0.1831], ["C", 0.3333, 0.6667, 0.1831], ["C", 0.3333, 0.1667, 0.1831], ["C", 0.5, 0.5, 0.1831], ["C", 0.6667, 0.8333, 0.1831], ["C", 0.5, 1.0, 0.1831], ["C", 0.6667, 0.3333, 0.1831], ["C", 0.8333, 0.6667, 0.1831], ["C", 0.8333, 0.1667, 0.1831], ["Si", 1.0, 0.5, 0.2255], ["Si", 0.1667, 0.8333, 0.2255], ["Si", 0.0, 0.0, 0.2255], ["Si", 0.1667, 0.3333, 0.2255], ["Si", 0.3333, 0.6667, 0.2255], ["Si", 0.3333, 0.1667, 0.2255], ["Si", 0.5, 0.5, 0.2255], ["Si", 0.6667, 0.8333, 0.2255], ["Si", 0.5, 1.0, 0.2255], ["Si", 0.6667, 0.3333, 0.2255], ["Si", 0.8333, 0.6667, 0.2255], ["Si", 0.8333, 0.1667, 0.2255], ["C", 0.1667, 0.6667, 0.2396], ["C", 0.3333, 0.0, 0.2396], ["C", 0.1667, 0.1667, 0.2396], ["C", 0.3333, 0.5, 0.2396], ["C", 0.5, 0.8333, 0.2396], ["C", 0.5, 0.3333, 0.2396], ["C", 0.6667, 0.6667, 0.2396], ["C", 0.8333, 0.0, 0.2396], ["C", 0.6667, 0.1667, 0.2396], ["C", 0.8333, 0.5, 0.2396], ["C", 0.0, 0.8333, 0.2396], ["C", 0.0, 0.3333, 0.2396], ["H", 0.1667, 0.6667, 0.2636], ["H", 0.3333, 0.0, 0.2636], ["H", 0.1667, 0.1667, 0.2636], ["H", 0.3333, 0.5, 0.2636], ["H", 0.5, 0.8333, 0.2636], ["H", 0.5, 0.3333, 0.2636], ["H", 0.6667, 0.6667, 0.2636], ["H", 0.8333, 0.0, 0.2636], ["H", 0.6667, 0.1667, 0.2636], ["H", 0.8333, 0.5, 0.2636], ["H", 0.0, 0.8333, 0.2636], ["H", 0.0, 0.3333, 0.2636], ["O", 0.9881, 0.5344, 0.963], ["Ti", 0.7976, 0.7769, 0.7722], ["Ti", 0.389, 0.4849, 0.8205], ["O", 0.2019, 0.3485, 0.9615], ["Ti", 0.8582, 0.5832, 0.7304], ["O", 0.3299, 0.67, 0.6477], ["Si", 0.8398, 0.8588, 0.9519], ["N", 0.8872, 0.4242, 0.7179], ["O", 0.9472, 0.9474, 0.7604], ["O", 0.0952, 0.0473, 0.7108], ["O", 0.0806, 0.4745, 0.9168], ["O", 0.3844, 0.6193, 0.7434], ["O", 0.48, 0.5174, 0.9644], ["Si", 0.4881, 0.7434, 0.7669], ["Ti", 0.5561, 0.4205, 0.8759], ["O", 0.3914, 0.9969, 0.8142], ["O", 0.684, 0.3692, 0.6517], ["O", 0.5919, 0.9436, 0.8243], ["Si", 0.3341, 0.5049, 0.9482], ["O", 0.9589, 0.5399, 0.7695], ["O", 0.945, 0.0987, 0.8312], ["Ti", 0.3228, 0.1191, 0.7931], ["N", 0.9918, 0.819, 0.8673], ["Si", 0.529, 0.2518, 0.9402], ["O", 0.7333, 0.2357, 0.819], ["N", 0.5128, 0.4982, 0.6531], ["O", 0.5225, 0.8888, 0.706], ["O", 0.8114, 0.6545, 0.649], ["O", 0.8554, 0.1716, 0.9068], ["Ti", 0.5974, 0.1021, 0.7929], ["O", 0.7466, 0.5963, 0.76], ["O", 0.7621, 0.8052, 0.8109], ["Ti", 0.2115, 0.096, 0.8702], ["O", 0.3798, 0.547, 0.9132], ["N", 0.7801, 0.8792, 0.8649], ["O", 0.7573, 0.1622, 0.7595], ["O", 0.1632, 0.8113, 0.6517], ["O", 0.8138, 0.4017, 0.9126], ["O", 0.2085, 0.6024, 0.7022], ["Si", 0.8131, 0.3687, 0.8418], ["O", 0.7397, 0.6175, 0.8973], ["N", 0.2232, 0.022, 0.7627], ["Si", 0.0128, 0.6356, 0.8007], ["O", 0.3312, 0.2158, 0.6534], ["O", 0.0733, 0.1369, 0.8831], ["O", 0.6571, 0.8502, 0.6491], ["O", 0.1691, 0.7994, 0.9624], ["O", 0.805, 0.1612, 0.9636], ["O", 0.9933, 0.2557, 0.6927], ["Ti", 0.8214, 0.5543, 0.929], ["O", 0.5353, 0.3696, 0.9163], ["Ti", 0.6678, 0.9963, 0.7328], ["Ti", 0.9447, 0.3625, 0.7545], ["Ti", 0.6275, 0.9772, 0.6727], ["O", 0.245, 0.7491, 0.911], ["Ti", 0.9565, 0.8933, 0.8314], ["O", 0.5008, 1.0, 0.6493], ["O", 0.6658, 0.3625, 0.9636], ["O", 0.0047, 0.7756, 0.7288], ["O", 0.1865, 0.7002, 0.8029], ["O", 0.7155, 0.5381, 0.7005], ["O", 0.8289, 0.6943, 0.9629], ["O", 0.3813, 0.2623, 0.8652], ["Si", 0.677, 0.5149, 0.6657], ["O", 0.121, 0.3969, 0.7412], ["O", 0.686, 0.3852, 0.8587], ["O", 0.0104, 0.32, 0.792], ["Ti", 0.9719, 0.0746, 0.6879], ["Si", 0.2602, 0.5044, 0.7212], ["Ti", 0.1758, 0.6552, 0.6667], ["Si", 0.8399, 0.7887, 0.8868], ["Ti", 0.8948, 0.0909, 0.8717], ["O", 0.5064, 0.9808, 0.9658], ["O", 0.6557, 0.8052, 0.7538], ["Si", 0.1353, 0.805, 0.8894], ["O", 0.6997, 0.1467, 0.7007], ["N", 0.6894, 0.8581, 0.9616], ["Si", 0.1434, 0.6455, 0.942], ["O", 0.991, 0.9875, 0.9658], ["O", 0.8062, 0.157, 0.6494], ["O", 0.3841, 0.1806, 0.9617], ["O", 0.1581, 0.0512, 0.8286], ["O", 0.0041, 0.4944, 0.6509], ["N", 0.458, 0.6698, 0.8019], ["O", 0.2111, 0.4153, 0.8366], ["Ti", 0.4039, 0.7239, 0.8997], ["O", 0.9133, 0.3345, 0.8653], ["O", 0.2167, 0.7976, 0.8581], ["Ti", 0.6049, 0.7951, 0.8354], ["Ti", 0.8591, 0.3059, 0.6847], ["O", 0.4229, 0.7304, 0.8589], ["Si", 0.0784, 0.9485, 0.7401], ["Ti", 0.335, 0.814, 0.8283], ["O", 0.2018, 0.3609, 0.6487], ["Ti", 0.1058, 0.2588, 0.8125], ["O", 0.5091, 0.9099, 0.7655], ["O", 0.3034, 0.3083, 0.7979], ["O", 0.5358, 0.5494, 0.8489], ["O", 0.9933, 0.0181, 0.6502], ["O", 0.0071, 0.6844, 0.9154], ["O", 0.9719, 0.7659, 0.8018], ["Si", 0.342, 0.3707, 0.6664], ["O", 0.2248, 0.979, 0.898], ["O", 0.9237, 0.524, 0.8274], ["N", 0.2888, 0.6316, 0.9607], ["O", 0.795, 0.9735, 0.7048], ["Si", 0.9301, 0.3505, 0.9031], ["O", 0.5747, 0.1479, 0.9233], ["O", 0.3198, 0.4153, 0.7003], ["Ti", 0.6493, 0.0329, 0.9387], ["O", 0.5209, 0.2038, 0.7799], ["O", 0.5646, 0.8807, 0.9095], ["O", 0.8832, 0.8782, 0.9175]]}, "structure_after_r2scan": {"lattice_angstrom": [[9.228, 5.328, 0.0], [-9.228, 5.328, 0.0], [0.0, 0.0, 44.666]], "sites_fractional": [["Si", 0.9988, 0.4965, 0.6132], ["Si", 0.1651, 0.8296, 0.6154], ["Si", 0.9983, 0.0006, 0.6142], ["Si", 0.1702, 0.3358, 0.6123], ["Si", 0.3356, 0.6674, 0.6109], ["Si", 0.3316, 0.1725, 0.6158], ["Si", 0.5037, 0.502, 0.6135], ["Si", 0.6662, 0.8347, 0.6125], ["Si", 0.4977, 0.9997, 0.6132], ["Si", 0.6665, 0.3348, 0.6134], ["Si", 0.8314, 0.6657, 0.6133], ["Si", 0.829, 0.1635, 0.6129], ["C", 0.1653, 0.665, 0.5991], ["C", 0.3299, 0.0018, 0.602], ["C", 0.1654, 0.1663, 0.5997], ["C", 0.337, 0.5014, 0.5985], ["C", 0.4998, 0.8351, 0.5983], ["C", 0.4995, 0.333, 0.5995], ["C", 0.6671, 0.6681, 0.5992], ["C", 0.8333, 0.0002, 0.599], ["C", 0.6644, 0.1676, 0.5995], ["C", 0.8345, 0.5, 0.5994], ["C", 0.9999, 0.8329, 0.6011], ["C", 0.9993, 0.3309, 0.6], ["Si", 0.1658, 0.6664, 0.557], ["Si", 0.3323, 0.0007, 0.5582], ["Si", 0.1665, 0.1662, 0.5574], ["Si", 0.3347, 0.5002, 0.5567], ["Si", 0.5001, 0.8337, 0.5567], ["Si", 0.4995, 0.3327, 0.5574], ["Si", 0.6663, 0.6667, 0.5571], ["Si", 0.8336, 0.0001, 0.5571], ["Si", 0.6659, 0.1669, 0.5572], ["Si", 0.8337, 0.4999, 0.5572], ["Si", 0.0001, 0.8331, 0.5579], ["Si", 0.9998, 0.3326, 0.5573], ["C", 0.1667, 0.5, 0.5432], ["C", 0.3333, 0.8333, 0.5432], ["C", 0.1667, 1.0, 0.5432], ["C", 0.3333, 0.3333, 0.5432], ["C", 0.5, 0.6667, 0.5432], ["C", 0.5, 0.1667, 0.5432], ["C", 0.6667, 0.5, 0.5432], ["C", 0.8333, 0.8333, 0.5432], ["C", 0.6667, 1.0, 0.5432], ["C", 0.8333, 0.3333, 0.5432], ["C", 0.0, 0.6667, 0.5432], ["C", 0.0, 0.1667, 0.5432], ["Si", 0.1667, 0.5, 0.5008], ["Si", 0.3333, 0.8333, 0.5008], ["Si", 0.1667, 1.0, 0.5008], ["Si", 0.3333, 0.3333, 0.5008], ["Si", 0.5, 0.6667, 0.5008], ["Si", 0.5, 0.1667, 0.5008], ["Si", 0.6667, 0.5, 0.5008], ["Si", 0.8333, 0.8333, 0.5008], ["Si", 0.6667, 1.0, 0.5008], ["Si", 0.8333, 0.3333, 0.5008], ["Si", 0.0, 0.6667, 0.5008], ["Si", 0.0, 0.1667, 0.5008], ["C", 0.1667, 0.6667, 0.4867], ["C", 0.3333, 0.0, 0.4867], ["C", 0.1667, 0.1667, 0.4867], ["C", 0.3333, 0.5, 0.4867], ["C", 0.5, 0.8333, 0.4867], ["C", 0.5, 0.3333, 0.4867], ["C", 0.6667, 0.6667, 0.4867], ["C", 0.8333, 0.0, 0.4867], ["C", 0.6667, 0.1667, 0.4867], ["C", 0.8333, 0.5, 0.4867], ["C", 0.0, 0.8333, 0.4867], ["C", 0.0, 0.3333, 0.4867], ["Si", 0.1667, 0.6667, 0.4444], ["Si", 0.3333, 0.0, 0.4444], ["Si", 0.1667, 0.1667, 0.4444], ["Si", 0.3333, 0.5, 0.4444], ["Si", 0.5, 0.8333, 0.4444], ["Si", 0.5, 0.3333, 0.4444], ["Si", 0.6667, 0.6667, 0.4444], ["Si", 0.8333, 0.0, 0.4444], ["Si", 0.6667, 0.1667, 0.4444], ["Si", 0.8333, 0.5, 0.4444], ["Si", 0.0, 0.8333, 0.4444], ["Si", 0.0, 0.3333, 0.4444], ["C", 1.0, 0.5, 0.4305], ["C", 0.1667, 0.8333, 0.4305], ["C", 0.0, 0.0, 0.4305], ["C", 0.1667, 0.3333, 0.4305], ["C", 0.3333, 0.6667, 0.4305], ["C", 0.3333, 0.1667, 0.4305], ["C", 0.5, 0.5, 0.4305], ["C", 0.6667, 0.8333, 0.4305], ["C", 0.5, 1.0, 0.4305], ["C", 0.6667, 0.3333, 0.4305], ["C", 0.8333, 0.6667, 0.4305], ["C", 0.8333, 0.1667, 0.4305], ["Si", 1.0, 0.5, 0.3881], ["Si", 0.1667, 0.8333, 0.3881], ["Si", 0.0, 0.0, 0.3881], ["Si", 0.1667, 0.3333, 0.3881], ["Si", 0.3333, 0.6667, 0.3881], ["Si", 0.3333, 0.1667, 0.3881], ["Si", 0.5, 0.5, 0.3881], ["Si", 0.6667, 0.8333, 0.3881], ["Si", 0.5, 1.0, 0.3881], ["Si", 0.6667, 0.3333, 0.3881], ["Si", 0.8333, 0.6667, 0.3881], ["Si", 0.8333, 0.1667, 0.3881], ["C", 0.1667, 0.6667, 0.3739], ["C", 0.3333, 0.0, 0.3739], ["C", 0.1667, 0.1667, 0.3739], ["C", 0.3333, 0.5, 0.3739], ["C", 0.5, 0.8333, 0.3739], ["C", 0.5, 0.3333, 0.3739], ["C", 0.6667, 0.6667, 0.3739], ["C", 0.8333, 0.0, 0.3739], ["C", 0.6667, 0.1667, 0.3739], ["C", 0.8333, 0.5, 0.3739], ["C", 0.0, 0.8333, 0.3739], ["C", 0.0, 0.3333, 0.3739], ["H", 0.1667, 0.6667, 0.35], ["H", 0.3333, 0.0, 0.35], ["H", 0.1667, 0.1667, 0.35], ["H", 0.3333, 0.5, 0.35], ["H", 0.5, 0.8333, 0.35], ["H", 0.5, 0.3333, 0.35], ["H", 0.6667, 0.6667, 0.35], ["H", 0.8333, 0.0, 0.35], ["H", 0.6667, 0.1667, 0.35], ["H", 0.8333, 0.5, 0.35], ["H", 0.0, 0.8333, 0.35], ["H", 0.0, 0.3333, 0.35], ["Si", 0.0011, 0.5034, 0.9998], ["Si", 0.1683, 0.8314, 0.0006], ["Si", 0.0006, 0.9997, 0.0011], ["Si", 0.1717, 0.3335, 0.9987], ["Si", 0.327, 0.6623, 0.0006], ["Si", 0.3436, 0.1668, 0.9984], ["Si", 0.4974, 0.5042, 0.0008], ["Si", 0.6684, 0.8362, 0.9992], ["Si", 0.4999, 0.9936, 0.0015], ["Si", 0.6669, 0.3366, 0.0002], ["Si", 0.8329, 0.669, 0.001], ["Si", 0.8299, 0.165, 0.9992], ["C", 0.1646, 0.6657, 0.0154], ["C", 0.3342, 0.9988, 0.0138], ["C", 0.172, 0.1662, 0.012], ["C", 0.3311, 0.499, 0.0154], ["C", 0.4986, 0.8276, 0.0146], ["C", 0.5014, 0.3369, 0.0136], ["C", 0.667, 0.6679, 0.0142], ["C", 0.8351, 0.003, 0.0148], ["C", 0.6649, 0.1683, 0.0139], ["C", 0.8336, 0.5011, 0.0133], ["C", 0.0016, 0.8328, 0.0145], ["C", 0.0012, 0.3339, 0.0115], ["Si", 0.1663, 0.6663, 0.0568], ["Si", 0.3332, 0.9998, 0.0562], ["Si", 0.1681, 0.1668, 0.0556], ["Si", 0.3328, 0.5, 0.0567], ["Si", 0.4998, 0.8315, 0.0564], ["Si", 0.4999, 0.3337, 0.0561], ["Si", 0.6665, 0.6672, 0.0563], ["Si", 0.8333, 0.0006, 0.0563], ["Si", 0.6661, 0.1669, 0.0562], ["Si", 0.8333, 0.5002, 0.0563], ["Si", 0.0002, 0.8329, 0.0565], ["Si", 0.0006, 0.3335, 0.0554], ["C", 0.1667, 0.5, 0.0703], ["C", 0.3333, 0.8333, 0.0703], ["C", 0.1667, 1.0, 0.0703], ["C", 0.3333, 0.3333, 0.0703], ["C", 0.5, 0.6667, 0.0703], ["C", 0.5, 0.1667, 0.0703], ["C", 0.6667, 0.5, 0.0703], ["C", 0.8333, 0.8333, 0.0703], ["C", 0.6667, 1.0, 0.0703], ["C", 0.8333, 0.3333, 0.0703], ["C", 0.0, 0.6667, 0.0703], ["C", 0.0, 0.1667, 0.0703], ["Si", 0.1667, 0.5, 0.1127], ["Si", 0.3333, 0.8333, 0.1127], ["Si", 0.1667, 1.0, 0.1127], ["Si", 0.3333, 0.3333, 0.1127], ["Si", 0.5, 0.6667, 0.1127], ["Si", 0.5, 0.1667, 0.1127], ["Si", 0.6667, 0.5, 0.1127], ["Si", 0.8333, 0.8333, 0.1127], ["Si", 0.6667, 1.0, 0.1127], ["Si", 0.8333, 0.3333, 0.1127], ["Si", 0.0, 0.6667, 0.1127], ["Si", 0.0, 0.1667, 0.1127], ["C", 0.1667, 0.6667, 0.1269], ["C", 0.3333, 0.0, 0.1269], ["C", 0.1667, 0.1667, 0.1269], ["C", 0.3333, 0.5, 0.1269], ["C", 0.5, 0.8333, 0.1269], ["C", 0.5, 0.3333, 0.1269], ["C", 0.6667, 0.6667, 0.1269], ["C", 0.8333, 0.0, 0.1269], ["C", 0.6667, 0.1667, 0.1269], ["C", 0.8333, 0.5, 0.1269], ["C", 0.0, 0.8333, 0.1269], ["C", 0.0, 0.3333, 0.1269], ["Si", 0.1667, 0.6667, 0.1691], ["Si", 0.3333, 0.0, 0.1691], ["Si", 0.1667, 0.1667, 0.1691], ["Si", 0.3333, 0.5, 0.1691], ["Si", 0.5, 0.8333, 0.1691], ["Si", 0.5, 0.3333, 0.1691], ["Si", 0.6667, 0.6667, 0.1691], ["Si", 0.8333, 0.0, 0.1691], ["Si", 0.6667, 0.1667, 0.1691], ["Si", 0.8333, 0.5, 0.1691], ["Si", 0.0, 0.8333, 0.1691], ["Si", 0.0, 0.3333, 0.1691], ["C", 1.0, 0.5, 0.1831], ["C", 0.1667, 0.8333, 0.1831], ["C", 0.0, 0.0, 0.1831], ["C", 0.1667, 0.3333, 0.1831], ["C", 0.3333, 0.6667, 0.1831], ["C", 0.3333, 0.1667, 0.1831], ["C", 0.5, 0.5, 0.1831], ["C", 0.6667, 0.8333, 0.1831], ["C", 0.5, 1.0, 0.1831], ["C", 0.6667, 0.3333, 0.1831], ["C", 0.8333, 0.6667, 0.1831], ["C", 0.8333, 0.1667, 0.1831], ["Si", 1.0, 0.5, 0.2255], ["Si", 0.1667, 0.8333, 0.2255], ["Si", 0.0, 0.0, 0.2255], ["Si", 0.1667, 0.3333, 0.2255], ["Si", 0.3333, 0.6667, 0.2255], ["Si", 0.3333, 0.1667, 0.2255], ["Si", 0.5, 0.5, 0.2255], ["Si", 0.6667, 0.8333, 0.2255], ["Si", 0.5, 1.0, 0.2255], ["Si", 0.6667, 0.3333, 0.2255], ["Si", 0.8333, 0.6667, 0.2255], ["Si", 0.8333, 0.1667, 0.2255], ["C", 0.1667, 0.6667, 0.2396], ["C", 0.3333, 0.0, 0.2396], ["C", 0.1667, 0.1667, 0.2396], ["C", 0.3333, 0.5, 0.2396], ["C", 0.5, 0.8333, 0.2396], ["C", 0.5, 0.3333, 0.2396], ["C", 0.6667, 0.6667, 0.2396], ["C", 0.8333, 0.0, 0.2396], ["C", 0.6667, 0.1667, 0.2396], ["C", 0.8333, 0.5, 0.2396], ["C", 0.0, 0.8333, 0.2396], ["C", 0.0, 0.3333, 0.2396], ["H", 0.1667, 0.6667, 0.2636], ["H", 0.3333, 0.0, 0.2636], ["H", 0.1667, 0.1667, 0.2636], ["H", 0.3333, 0.5, 0.2636], ["H", 0.5, 0.8333, 0.2636], ["H", 0.5, 0.3333, 0.2636], ["H", 0.6667, 0.6667, 0.2636], ["H", 0.8333, 0.0, 0.2636], ["H", 0.6667, 0.1667, 0.2636], ["H", 0.8333, 0.5, 0.2636], ["H", 0.0, 0.8333, 0.2636], ["H", 0.0, 0.3333, 0.2636], ["O", 0.0006, 0.5339, 0.9623], ["Ti", 0.8111, 0.7286, 0.7714], ["Ti", 0.3922, 0.4276, 0.8196], ["O", 0.2023, 0.3458, 0.9623], ["Ti", 0.8336, 0.5266, 0.7318], ["O", 0.3312, 0.6651, 0.6477], ["Si", 0.838, 0.8426, 0.9511], ["N", 0.8797, 0.3801, 0.7196], ["O", 0.9613, 0.9229, 0.7675], ["O", 0.0995, 0.9956, 0.714], ["O", 0.085, 0.4073, 0.9114], ["O", 0.3962, 0.5887, 0.7412], ["O", 0.4779, 0.5152, 0.9647], ["Si", 0.4984, 0.6966, 0.7667], ["Ti", 0.5601, 0.3817, 0.8748], ["O", 0.3954, 0.9481, 0.8165], ["O", 0.6745, 0.3576, 0.6504], ["O", 0.6131, 0.9004, 0.8204], ["Si", 0.3306, 0.5017, 0.9487], ["O", 0.9507, 0.4837, 0.7726], ["O", 0.9426, 0.042, 0.8313], ["Ti", 0.3325, 0.0678, 0.7933], ["N", 0.9916, 0.7799, 0.868], ["Si", 0.5271, 0.2335, 0.9398], ["O", 0.74, 0.1978, 0.8161], ["N", 0.5097, 0.4892, 0.6531], ["O", 0.5279, 0.8556, 0.7047], ["O", 0.8069, 0.6438, 0.6496], ["O", 0.8394, 0.1159, 0.9078], ["Ti", 0.6095, 0.0521, 0.7916], ["O", 0.7276, 0.5318, 0.7624], ["O", 0.7663, 0.7483, 0.81], ["Ti", 0.2141, 0.0706, 0.8687], ["O", 0.3819, 0.543, 0.9141], ["N", 0.7745, 0.8275, 0.8639], ["O", 0.7548, 0.1096, 0.7593], ["O", 0.1626, 0.8022, 0.652], ["O", 0.8301, 0.374, 0.9126], ["O", 0.209, 0.5823, 0.702], ["Si", 0.8116, 0.3176, 0.8417], ["O", 0.7486, 0.5775, 0.8992], ["N", 0.2286, 0.9606, 0.7642], ["Si", 0.0138, 0.5841, 0.803], ["O", 0.3276, 0.2046, 0.6527], ["O", 0.069, 0.099, 0.8826], ["O", 0.6632, 0.8443, 0.6487], ["O", 0.1764, 0.8134, 0.9643], ["O", 0.8054, 0.1554, 0.9633], ["O", 0.0008, 0.2107, 0.6957], ["Ti", 0.835, 0.5191, 0.9312], ["O", 0.5142, 0.3351, 0.9145], ["Ti", 0.6726, 0.9462, 0.7325], ["Ti", 0.9465, 0.3211, 0.7558], ["Ti", 0.6225, 0.9613, 0.672], ["O", 0.2541, 0.7384, 0.9132], ["Ti", 0.9533, 0.847, 0.831], ["O", 0.4995, 0.9931, 0.6497], ["O", 0.6697, 0.3558, 0.962], ["O", 0.9653, 0.729, 0.7375], ["O", 0.1875, 0.6461, 0.8034], ["O", 0.7109, 0.5096, 0.7003], ["O", 0.8305, 0.6838, 0.963], ["O", 0.3847, 0.2335, 0.8605], ["Si", 0.6722, 0.5006, 0.6653], ["O", 0.1272, 0.3824, 0.7417], ["O", 0.686, 0.3361, 0.8586], ["O", 0.0102, 0.2387, 0.7869], ["Ti", 0.981, 0.0297, 0.6906], ["Si", 0.2621, 0.4838, 0.7204], ["Ti", 0.1776, 0.6467, 0.6672], ["Si", 0.839, 0.7465, 0.8875], ["Ti", 0.8854, 0.0402, 0.872], ["O", 0.5079, 0.9704, 0.966], ["O", 0.6675, 0.7598, 0.7539], ["Si", 0.1369, 0.7749, 0.8888], ["O", 0.7146, 0.1083, 0.7021], ["N", 0.6913, 0.8509, 0.9612], ["Si", 0.1612, 0.6723, 0.9459], ["O", 0.9872, 0.9761, 0.9649], ["O", 0.8079, 0.1539, 0.6493], ["O", 0.3878, 0.1698, 0.9624], ["O", 0.1589, 0.0099, 0.8282], ["O", 0.0099, 0.4901, 0.6508], ["N", 0.463, 0.6118, 0.8005], ["O", 0.2085, 0.3554, 0.8329], ["Ti", 0.4045, 0.7092, 0.8975], ["O", 0.8935, 0.2606, 0.8648], ["O", 0.2123, 0.7409, 0.8598], ["Ti", 0.6096, 0.746, 0.8337], ["Ti", 0.874, 0.2681, 0.6866], ["O", 0.4324, 0.6998, 0.8566], ["Si", 0.0765, 0.9077, 0.7452], ["Ti", 0.3305, 0.7645, 0.8291], ["O", 0.2006, 0.3547, 0.6485], ["Ti", 0.1072, 0.1905, 0.8104], ["O", 0.5148, 0.8601, 0.7649], ["O", 0.313, 0.2528, 0.7967], ["O", 0.5418, 0.5116, 0.8487], ["O", 0.9955, 0.0013, 0.6506], ["O", 0.0215, 0.6684, 0.9175], ["O", 0.9763, 0.7151, 0.8033], ["Si", 0.339, 0.3578, 0.6655], ["O", 0.2344, 0.9525, 0.8943], ["O", 0.9339, 0.4765, 0.8308], ["N", 0.2888, 0.6301, 0.9624], ["O", 0.807, 0.9285, 0.7072], ["Si", 0.9278, 0.2965, 0.9023], ["O", 0.5787, 0.1337, 0.9234], ["O", 0.314, 0.3886, 0.6999], ["Ti", 0.6525, 0.0143, 0.9391], ["O", 0.5211, 0.1447, 0.7784], ["O", 0.5623, 0.8638, 0.9085], ["O", 0.8749, 0.8502, 0.9162]]}, "definitions": "The barrier for holes is the channel's valence edge less the insulator's, and that for electrons is the insulator's conduction edge less the channel's. By our own rule, the glass's valence edge passes over one filled level for every 20 anions, which in oxides usually puts it 0.2 to 0.7 eV under the highest, and with nitrogen can put it further. Its conduction edge passes over up to as many empty levels that are spread over fewer than ten atoms.", "run_times": ["r²SCAN and HSE06 on the channel's crystal (8 atoms): 8 s on 16 vCPUs (Intel Xeon).", "melt, quench and vibrations of the glass with PET-MAD, 6 runs (110 atoms): 905 to 2,408 s each on 4 vCPUs (AMD EPYC, Intel Xeon).", "r²SCAN relaxation of the glass in the DFT code, 6 runs (110 atoms): 207 to 624 s each on 16 vCPUs (AMD EPYC, Intel Xeon).", "levels of the glass in the DFT code, once with HSE06 and twice with dielectric-dependent PBE0, 6 runs (110 atoms): 294 to 1,551 s each on 16 vCPUs (AMD EPYC, Intel Xeon).", "melt and quench of the insulator on the channel with PET-MAD, 10 runs (281 atoms): 583 to 1,686 s each on 16 vCPUs (AMD EPYC, Intel Xeon).", "r²SCAN relaxation of the stack in the DFT code, 10 runs (377 atoms): 145 to 398 s each on 16 vCPUs (AMD EPYC, Intel Xeon)."]}